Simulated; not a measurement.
{"formula": "TaPt3", "space_group": "Pmmn", "property": "shifts of the vibrations at Γ with pressure", "method": {"name": "harmonic modes at Γ, from force constants by perturbation theory in r²SCAN, in cells with 2% less and more volume, with the shape and atoms relaxed", "program": "The DFT code, with our own scripts for the modes and their slopes", "known_error": "In our only test on a metal, Sb, the slope was nearly twice the measured one, while in 14 insulators without moments, half of 62 measured slopes, all under 10 cm⁻¹ per GPa, were met within 0.4."}, "notes": ["A Grüneisen parameter is −d ln ν/d ln V, and a slope is that times the frequency over the bulk modulus, both at zero pressure and 0 K.", "In our tests, two codes' Grüneisen parameters differed by up to 0.15 for lines above 170 cm⁻¹, and mostly by up to 0.4 for those from 90 to 150, and none under 90 was compared. For a line near 90 cm⁻¹ that pressure softens fast, they were −5.9 and −4.4.", "The k-points can move a metal's low modes far: in our tests a denser mesh raised one by half in one metal, and made a large imaginary one real in another.", "The values leave out spin–orbit coupling."], "caution": "Some of these results are doubtful; see the notes after them.", "structure": {"origin_choice": 2, "cell": {"a": 4.584, "b": 5.563, "c": 4.892}, "sites": [["Ta", "2a", 0.25, 0.25, 0.1596], ["Pt", "2b", 0.25, 0.75, 0.1581], ["Pt", "4e", 0.25, -0.0001, 0.6658]], "relaxed_in": "r²SCAN", "starting_structure": "a measured one from the Crystallography Open Database"}, "values": {"highest_mode_slope_cm-1_per_GPa": 1.5, "highest_mode_gruneisen_parameter": 2.35, "least_gruneisen_parameter_of_modes_from_50_cm-1": 1.9, "modes": [{"frequency_cm-1": 87, "symmetry": "B3g", "allowed_in": "Raman", "gruneisen_parameter": 2.3, "slope_cm-1_per_GPa": 0.7, "kinetic_energy_and_motion": "Pt 99%"}, {"frequency_cm-1": 90, "symmetry": "B2g", "allowed_in": "Raman", "gruneisen_parameter": 3.1, "slope_cm-1_per_GPa": 1.0, "kinetic_energy_and_motion": "Pt 68%, Ta 32%"}, {"frequency_cm-1": 94, "symmetry": "Au", "allowed_in": "neither Raman nor infrared", "gruneisen_parameter": 2.5, "slope_cm-1_per_GPa": 0.8, "kinetic_energy_and_motion": "Pt 100%"}, {"frequency_cm-1": 97, "symmetry": "Ag", "allowed_in": "Raman", "gruneisen_parameter": 2.4, "slope_cm-1_per_GPa": 0.8, "kinetic_energy_and_motion": "Pt 99%"}, {"frequency_cm-1": 104, "symmetry": "B3g", "allowed_in": "Raman", "gruneisen_parameter": 1.9, "slope_cm-1_per_GPa": 0.7, "kinetic_energy_and_motion": "Pt 66%, Ta 34%"}, {"frequency_cm-1": 106, "symmetry": "B2u", "allowed_in": "infrared", "gruneisen_parameter": 2.7, "slope_cm-1_per_GPa": 1.0, "kinetic_energy_and_motion": "Pt 95%"}, {"frequency_cm-1": 116, "symmetry": "B2g", "allowed_in": "Raman", "gruneisen_parameter": 2.2, "slope_cm-1_per_GPa": 0.9, "kinetic_energy_and_motion": "Pt 52%, Ta 48%"}, {"frequency_cm-1": 116, "symmetry": "Ag", "allowed_in": "Raman", "gruneisen_parameter": 2.6, "slope_cm-1_per_GPa": 1.1, "kinetic_energy_and_motion": "Ta 89%"}, {"frequency_cm-1": 125, "symmetry": "B3u", "allowed_in": "infrared", "gruneisen_parameter": 3.2, "slope_cm-1_per_GPa": 1.4, "kinetic_energy_and_motion": "Pt 100%"}, {"frequency_cm-1": 125, "symmetry": "B3g", "allowed_in": "Raman", "gruneisen_parameter": 3.5, "slope_cm-1_per_GPa": 1.5, "kinetic_energy_and_motion": "Pt 51%, Ta 49%"}, {"frequency_cm-1": 132, "symmetry": "B2u", "allowed_in": "infrared", "gruneisen_parameter": 3.6, "slope_cm-1_per_GPa": 1.7, "kinetic_energy_and_motion": "Ta 65%, Pt 35%"}, {"frequency_cm-1": 132, "symmetry": "B3u", "allowed_in": "infrared", "gruneisen_parameter": 3.2, "slope_cm-1_per_GPa": 1.5, "kinetic_energy_and_motion": "Ta 76%, Pt 24%"}, {"frequency_cm-1": 134, "symmetry": "B1u", "allowed_in": "infrared", "gruneisen_parameter": 2.7, "slope_cm-1_per_GPa": 1.3, "kinetic_energy_and_motion": "Ta 66%, Pt 34%"}, {"frequency_cm-1": 138, "symmetry": "B2u", "allowed_in": "infrared", "gruneisen_parameter": 2.4, "slope_cm-1_per_GPa": 1.1, "kinetic_energy_and_motion": "Pt 94%"}, {"frequency_cm-1": 142, "symmetry": "B1g", "allowed_in": "Raman", "gruneisen_parameter": 2.7, "slope_cm-1_per_GPa": 1.4, "kinetic_energy_and_motion": "Pt 100%"}, {"frequency_cm-1": 151, "symmetry": "B1u", "allowed_in": "infrared", "gruneisen_parameter": 2.9, "slope_cm-1_per_GPa": 1.5, "kinetic_energy_and_motion": "Pt 90%"}, {"frequency_cm-1": 160, "symmetry": "Ag", "allowed_in": "Raman", "gruneisen_parameter": 2.5, "slope_cm-1_per_GPa": 1.4, "kinetic_energy_and_motion": "Pt 100%"}, {"frequency_cm-1": 162, "symmetry": "B3g", "allowed_in": "Raman", "gruneisen_parameter": 2.6, "slope_cm-1_per_GPa": 1.5, "kinetic_energy_and_motion": "Pt 84%, Ta 16%"}, {"frequency_cm-1": 168, "symmetry": "Ag", "allowed_in": "Raman", "gruneisen_parameter": 2.7, "slope_cm-1_per_GPa": 1.6, "kinetic_energy_and_motion": "Pt 90%"}, {"frequency_cm-1": 172, "symmetry": "B2g", "allowed_in": "Raman", "gruneisen_parameter": 3.04, "slope_cm-1_per_GPa": 1.8, "kinetic_energy_and_motion": "Pt 80%, Ta 20%"}, {"frequency_cm-1": 180, "symmetry": "B1u", "allowed_in": "infrared", "gruneisen_parameter": 2.35, "slope_cm-1_per_GPa": 1.5, "kinetic_energy_and_motion": "Pt 100%"}], "bulk_modulus_GPa": 283, "percent_change_of_axes_for_1_percent_of_volume": {"a": 0.33, "b": 0.34, "c": 0.33}}, "ground_state": {"method": "r²SCAN", "program": "dft", "energy_above_hull_meV_per_atom": 0, "magnetic_order": "none"}, "notes_on_the_results": {"notes": ["If it's really a metal, free electrons largely hide the infrared lines.", "A separate calculation of its harmonic spectrum, by frozen waves, found no imaginary mode at its own wavevectors."]}, "run_times": {"this_property": ["r²SCAN relaxation in a fixed cell, 6 runs (8 atoms, 720 k-points): from 9 s (2 steps) to 17 s (3 steps) on 16 vCPUs (AMD EPYC), summing to 70 s.", "r²SCAN DFPT Γ-point phonons with their ground state, 3 runs (8 atoms, 720 k-points): 6.5 to 7.8 min each on 16 vCPUs (AMD EPYC), summing to 21 min.", "Together these used 5.9 vCPU-hours."]}}